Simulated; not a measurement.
{"formula": "SiO2", "space_group": "Immm", "property": "lattice thermal conductivity", "of": {"temperature_K": 300}, "method": {"name": "harmonic phonons by finite displacements in r²SCAN", "program": "Our DFT code for the forces and phonopy 4.13 for the interpolation, with our own scripts for the force constants and sums", "known_error": "In our tests of r²SCAN, 11 of 136 crystals with a measured structure had an imaginary mode, and in 7 crystals whose lowest mode was at 20i to 73i cm⁻¹, VASP's lay within 9 cm⁻¹ of it."}, "notes": ["Wavevectors q are in the reciprocal axes of the conventional cell.", "The remaining notes are on the crystal's structure and ground state.", "A real form can lie above another if it is made at high pressure or temperature. DFT can also misrank two forms, as r²SCAN puts rutile above anatase, and hcp Co above bcc.", "The gap in r²SCAN is typically 20 to 30% too narrow, by our tests."], "caution": "Some of these results are doubtful; see the notes after them.", "values": {"conductivity_W_per_m_K": null}, "structure": {"cell": {"a": 7.508, "b": 14.223, "c": 18.998}, "sites": [["Si", "4i", 0, 0, 0.1541], ["Si", "8l", 0, 0.2007, 0.0837], ["Si", "8m", 0.2936, 0, 0.2736], ["Si", "16o", 0.2064, 0.202, 0.3248], ["O", "4g", 0, 0.2107, 0], ["O", "4j", 0.5, 0, 0.2505], ["O", "8k", 0.25, 0.25, 0.25], ["O", "8l", 0, 0.0912, 0.1047], ["O", "8l", 0, 0.2176, 0.344], ["O", "8m", 0.176, 0, 0.2028], ["O", "16o", 0.1761, 0.2507, 0.1143], ["O", "16o", 0.2502, 0.4088, 0.1792]], "relaxed_in": "r²SCAN", "starting_structure": "a measured one from the Crystallography Open Database"}, "ground_state": {"method": "r²SCAN", "program": "our DFT code", "energy_above_hull_meV_per_atom": 19, "magnetic_order": "none"}, "notes_on_the_results": {"notes": ["No conductivity was calculated, since the Boltzmann equation needs every phonon to be real.", "There are imaginary modes at 5 of the 5 wavevectors that were calculated. The lowest calculated mode is 45i cm⁻¹ at the zone-boundary point q = (0, 0, 1). It has 85% of its kinetic energy on O and 15% on Si. O moves furthest. So the crystal would distort at 0 K, unless zero-point motion prevents it. Heat can make such a structure stable, which harmonic phonons can't show.", "The remaining notes are on the crystal's structure and ground state.", "The crystal lies 19 meV per atom above another structure of this formula, a measured one (COD 9005017) in space group P3_221."]}, "run_times": {"this_property": ["Our DFT code, r²SCAN single point, 206 runs: from 20 s (54 atoms, 24 k-points) to 2.4 min (108 atoms, 12 k-points) on 16 vCPUs, summing to 2.8 h.", "Our DFT code, r²SCAN DFPT permittivity and Born charges with their ground state (54 atoms, 12 k-points, further k-points of its own for the field's response): 2.7 min on 4 vCPUs (Intel Xeon 6975P-C).", "phonopy, phonon spectrum and thermal properties from given force constants (54 atoms): 12 s on 4 vCPUs (AMD EPYC).", "phonopy, phonon density of states from given force constants (54 atoms): 4 s on 4 vCPUs (AMD EPYC).", "Together these used 45 vCPU-hours."]}}